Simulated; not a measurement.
{"formula": "Y5ZnIn4", "space_group": "P4/mmm", "property": "Bader charges", "method": {"name": "r²SCAN, with Bader's analysis of the density", "program": "our DFT code", "known_error": "In our tests on over 100 crystals, our DFT code's and VASP's mean charges of an element differed by 0.01 e in the median, and by about 0.3 e at most, in perchlorates, where our DFT code's match a calculation with all the electrons."}, "notes": ["A Bader charge is not an oxidation state: in a salt it's usually smaller, and in an alloy it also counts how the atoms share the space.", "Our own script averages the atoms' charges, and gives any maximum of the density on a bond between two like atoms of a non-metal or metalloid to those atoms.", "Electrons between the atoms, as in an electride, count as an atom's unless the density has a maximum there."], "caution": "The crystal's structure or ground state is in some doubt; see the notes after the results.", "structure": {"cell": {"a": 3.595, "c": 19.86}, "sites": [["Y", "1a", 0, 0, 0], ["Y", "2g", 0, 0, 0.208], ["Y", "2g", 0, 0, 0.413], ["Zn", "1d", 0.5, 0.5, 0.5], ["In", "2h", 0.5, 0.5, 0.1044], ["In", "2h", 0.5, 0.5, 0.3121]], "relaxed_in": "r²SCAN", "starting_structure": "a calculated one from the Alexandria database"}, "values": {"mean_charges_e": {"Y": 1.41, "Zn": -1.41, "In": -1.4}, "mean_basin_volumes_Å3": {"Y": 18.4, "Zn": 26.9, "In": 34.4}}, "ground_state": {"method": "r²SCAN", "program": "our DFT code", "energy_above_hull_meV_per_atom": 24, "magnetic_order": "antiferromagnetic", "kind_of_order_is_decided_in_this_method": false}, "notes_on_the_results": {"notes": ["The remaining notes are on the crystal's structure and ground state.", "The magnetic order is undecided, since the lowest states are too close to rank with confidence. DFT often gives a metal weak moments that the real one lacks, so this one's may not be real."]}, "run_times": {"this_property": ["Our DFT code, r²SCAN single point with Bader charges (20 atoms, 196 k-points, spin-polarised): 44 s on 16 vCPUs (AMD EPYC)."]}}